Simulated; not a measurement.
{"material": "Mg₀.₃₇₅Zn₀.₆₂₅O/ZnO on GaN(0001)", "family": "junctions of wurtzite nitrides and oxides", "design": {"substrate": "GaN", "face": "0001", "first": "Mg0.375Zn0.625O", "second": "ZnO"}, "junction": "Mg₀.₃₇₅Zn₀.₆₂₅O/ZnO on GaN(0001)", "substrate": "GaN", "face": "0001", "method": "VASP. Each layer is strained to the substrate's lattice and relaxed in r²SCAN+rVV10. Its band edges are HSE06's, plus the shift that spin–orbit coupling gives the valence edge in r²SCAN. A superlattice of the two, relaxed in r²SCAN, lines them up. An alloy's conduction edge is the centre of its lowest unfolded valley.", "check_against_measurements": {"summary": "Against ten measured wurtzite junctions, all with GaN or ZnO as one side, changes in the barrier for holes were worse than predicting none. That comes from ScAlN on GaN, which missed a second-hand value (Jin et al., 2020, as quoted by Lonergan et al., 2026) by 0.79 eV. Our DFT code gives the same barrier within 0.01, and the cause is unchecked. Scandium was left out of these rules after that was seen. The other nine missed by 0.07 on average, where their measured barriers average only 0.11 and none is over 0.25, so they miss the bar too. Of four barriers for electrons, two came out at about half the measured value, and one at over twice it. Larger barriers are unchecked, and the gaps weren't scored.", "properties": {"barrier for electrons": {"bar": "missed, with only four measured junctions against the six needed, which were 0.18 eV off on barriers that average 0.33", "least_change_taken_as_resolved": "0.35 eV"}, "barrier for holes": {"bar": "missed, with an error in a change of 0.25 eV, or 0.09 without one junction with scandium, where predicting no change has 0.17 and the bar is half of that", "least_change_taken_as_resolved": "0.35 eV"}}, "failed": {"barrier for holes, counting one junction with scandium, which was then left out of the family": "an error in a change of 0.25 eV, against a bar of 0.09 and 0.17 for predicting no change"}}, "limits": "The atoms are at rest and the interfaces abrupt. Each layer is taken as coherent and uniform, whether or not it could be grown so. This method's gaps are mostly too small, by up to about 0.3 eV in cubic III–V compounds, 0.5 in cubic II–VI ones and 0.9 in ZnO, so it can close a narrow gap that is really open. On this polar face the layers' polarisation gives them fields. The barriers are the steps at the interfaces, without those. An alloy's small cell can split its top valence bands without any strain, which lifts its valence edge. The small cell also mixes the valleys, so the conduction edge can lie 0.3 eV above the cell's lowest level, and is then uncertain by about 0.1. The line-up is the mean over two cuts of the alloy's cell, of which the first is shown.", "definition": "A barrier is the step in energy that a carrier meets in passing from the first layer into the second, as the mean of the superlattice's two interfaces. For electrons it is the second layer's conduction edge less the first's, and for holes the first layer's valence edge less the second's.", "barriers_eV": {"HSE06": {"electrons": -0.508, "holes": -0.355}, "HSE06 with spin–orbit coupling": {"electrons": -0.508, "holes": -0.364}}, "alignment_as_calculated": "of type I, with both carriers in the second layer", "fields_along_0001_in_the_superlattices_layers_MV_per_cm": [1.4, -0.9], "first_layer": {"material": "Mg0.375Zn0.625O", "cell": "one special quasirandom structure of 32 atoms", "unstrained_a_by_Vegards_law_A": 3.231, "mean_strain_in_plane_percent": -1.52, "strain_along_growth_axis_percent": 1.01, "mean_tensile_stress_in_plane_GPa": -4.2, "mean_bond_lengths_A": {"Mg–O": 1.946, "Zn–O": 1.963}, "band_gap_eV": {"HSE06": 3.339, "HSE06 with spin–orbit coupling": 3.332}, "HSE06_valleys_above_conduction_edge_eV": {"Γ": [0.0], "U": [4.4, 4.39, 4.4], "M": [5.17, 5.17, 5.16], "K": [5.74]}, "r2SCAN_splitting_of_top_two_valence_bands_by_strain_and_the_cells_low_symmetry_eV": 0.034, "structure_before_relaxing": {"cell_A": [[6.364, 0.0, 0.0], [-3.182, 5.511, 0.0], [0.0, 0.0, 10.512]], "symbols": ["Mg", "O", "Zn", "O", "Zn", "O", "Mg", "O", "Zn", "O", "Mg", "O", "Zn", "O", "Zn", "O", "Zn", "O", "Zn", "O", "Zn", "O", "Mg", "O", "Zn", "O", "Zn", "O", "Mg", "O", "Mg", "O"], "positions_A": [[0.0, 1.837, 1.314], [0.0, 1.837, 3.285], [1.591, 0.919, 3.942], [1.591, 0.919, 0.657], [0.0, 1.837, 6.57], [0.0, 1.837, 8.541], [1.591, 0.919, 9.198], [1.591, 0.919, 5.913], [-1.591, 4.593, 1.314], [-1.591, 4.593, 3.285], [0.0, 3.674, 3.942], [0.0, 3.674, 0.657], [-1.591, 4.593, 6.57], [-1.591, 4.593, 8.541], [0.0, 3.674, 9.198], [0.0, 3.674, 5.913], [3.182, 1.837, 1.314], [3.182, 1.837, 3.285], [4.773, 0.919, 3.942], [4.773, 0.919, 0.657], [3.182, 1.837, 6.57], [3.182, 1.837, 8.541], [4.773, 0.919, 9.198], [4.773, 0.919, 5.913], [1.591, 4.593, 1.314], [1.591, 4.593, 3.285], [3.182, 3.674, 3.942], [3.182, 3.674, 0.657], [1.591, 4.593, 6.57], [1.591, 4.593, 8.541], [3.182, 3.674, 9.198], [3.182, 3.674, 5.913]]}, "structure_after_relaxing": {"cell_A": [[6.364, 0.0, 0.0], [-3.182, 5.511, 0.0], [0.0, 0.0, 10.521]], "symbols": ["Mg", "O", "Zn", "O", "Zn", "O", "Mg", "O", "Zn", "O", "Mg", "O", "Zn", "O", "Zn", "O", "Zn", "O", "Zn", "O", "Zn", "O", "Mg", "O", "Zn", "O", "Zn", "O", "Mg", "O", "Mg", "O"], "positions_A": [[0.001, 1.827, 1.315], [-0.002, 1.85, 3.269], [1.576, 0.919, 3.958], [1.581, 0.925, 0.627], [-0.008, 1.854, 6.597], [-0.002, 1.827, 8.566], [1.599, 0.917, 9.187], [1.587, 0.917, 5.928], [-1.592, 4.603, 1.315], [-1.587, 4.592, 3.284], [-0.01, 3.67, 3.943], [0.004, 3.663, 0.665], [-1.581, 4.576, 6.59], [-1.598, 4.593, 8.557], [0.012, 3.683, 9.208], [0.01, 3.679, 5.896], [3.182, 1.827, 1.316], [3.179, 1.834, 3.285], [4.784, 0.924, 3.959], [4.784, 0.923, 0.634], [3.188, 1.84, 6.591], [3.182, 1.836, 8.559], [4.763, 0.915, 9.196], [4.775, 0.909, 5.928], [1.595, 4.603, 1.33], [1.579, 4.59, 3.299], [3.184, 3.678, 3.952], [3.18, 3.673, 0.635], [1.585, 4.588, 6.576], [1.607, 4.6, 8.53], [3.18, 3.667, 9.195], [3.174, 3.679, 5.923]]}}, "second_layer": {"material": "ZnO", "cell": "four atoms", "unstrained_a_by_Vegards_law_A": 3.228, "mean_strain_in_plane_percent": -1.43, "strain_along_growth_axis_percent": 1.45, "mean_tensile_stress_in_plane_GPa": -3.3, "mean_bond_lengths_A": {"Zn–O": 1.96}, "band_gap_eV": {"HSE06": 2.476, "HSE06 with spin–orbit coupling": 2.459}, "HSE06_valleys_above_conduction_edge_eV": {"Γ": [0.0], "U": [4.8, 4.8, 4.8], "M": [5.43, 5.43, 5.43], "K": [6.59]}, "r2SCAN_splitting_of_top_two_valence_bands_eV": 0.031, "structure_before_relaxing": {"cell_A": [[3.182, 0.0, 0.0], [-1.591, 2.756, 0.0], [0.0, 0.0, 5.259]], "symbols": ["Zn", "O", "Zn", "O"], "positions_A": [[0.0, 1.837, 1.315], [0.0, 1.837, 3.287], [1.591, 0.919, 3.944], [1.591, 0.919, 0.657]]}, "structure_after_relaxing": {"cell_A": [[3.182, 0.0, 0.0], [-1.591, 2.756, 0.0], [0.0, 0.0, 5.29]], "symbols": ["Zn", "O", "Zn", "O"], "positions_A": [[0.0, 1.837, 1.333], [0.0, 1.837, 3.295], [1.591, 0.919, 3.978], [1.591, 0.919, 0.651]]}}, "superlattice_before_relaxing": {"cell_A": [[6.364, 0.0, 0.0], [-3.182, 5.511, 0.0], [0.0, 0.0, 31.65]], "symbols": ["Mg", "O", "Zn", "O", "Zn", "O", "Mg", "O", "Zn", "O", "Mg", "O", "Zn", "O", "Zn", "O", "Zn", "O", "Zn", "O", "Zn", "O", "Mg", "O", "Zn", "O", "Zn", "O", "Mg", "O", "Mg", "O", "Mg", "O", "Zn", "O", "Zn", "O", "Mg", "O", "Zn", "O", "Zn", "O", "Zn", "O", "Zn", "O", "Zn", "O", "Zn", "O", "Zn", "O", "Zn", "O", "Zn", "O", "Zn", "O", "Zn", "O", "Zn", "O", "Zn", "O", "Zn", "O", "Zn", "O", "Zn", "O", "Zn", "O", "Zn", "O", "Zn", "O", "Zn", "O", "Zn", "O", "Zn", "O", "Zn", "O", "Zn", "O", "Zn", "O", "Zn", "O", "Zn", "O", "Zn", "O"], "positions_A": [[0.001, 1.827, 1.315], [-0.002, 1.85, 3.269], [1.576, 0.919, 3.958], [1.581, 0.925, 0.627], [-0.008, 1.854, 6.597], [-0.002, 1.827, 8.566], [1.599, 0.917, 9.187], [1.587, 0.917, 5.928], [-1.592, 4.603, 1.315], [-1.587, 4.592, 3.284], [-0.01, 3.67, 3.943], [0.004, 3.663, 0.665], [-1.581, 4.576, 6.59], [-1.598, 4.593, 8.557], [0.012, 3.683, 9.208], [0.01, 3.679, 5.896], [3.182, 1.827, 1.316], [3.179, 1.834, 3.285], [4.784, 0.924, 3.959], [4.784, 0.923, 0.634], [3.188, 1.84, 6.591], [3.182, 1.836, 8.559], [4.763, 0.915, 9.196], [4.775, 0.909, 5.928], [1.595, 4.603, 1.33], [1.579, 4.59, 3.299], [3.184, 3.678, 3.952], [3.18, 3.673, 0.635], [1.585, 4.588, 6.576], [1.607, 4.6, 8.53], [3.18, 3.667, 9.195], [3.174, 3.679, 5.923], [0.001, 1.827, 11.836], [-0.002, 1.85, 13.789], [1.576, 0.919, 14.479], [1.581, 0.925, 11.147], [-1.592, 4.603, 11.836], [-1.587, 4.592, 13.805], [-0.01, 3.67, 14.464], [0.004, 3.663, 11.186], [3.182, 1.827, 11.837], [3.179, 1.834, 13.806], [4.784, 0.924, 14.48], [4.784, 0.923, 11.155], [1.595, 4.603, 11.851], [1.579, 4.59, 13.82], [3.184, 3.678, 14.472], [3.18, 3.673, 11.156], [0.0, 1.837, 17.114], [0.0, 1.837, 19.077], [1.591, 0.919, 19.759], [1.591, 0.919, 16.432], [0.0, 1.837, 22.404], [0.0, 1.837, 24.366], [1.591, 0.919, 25.049], [1.591, 0.919, 21.721], [0.0, 1.837, 27.693], [0.0, 1.837, 29.656], [1.591, 0.919, 30.338], [1.591, 0.919, 27.011], [-1.591, 4.593, 17.114], [-1.591, 4.593, 19.077], [-0.0, 3.674, 19.759], [-0.0, 3.674, 16.432], [-1.591, 4.593, 22.404], [-1.591, 4.593, 24.366], [-0.0, 3.674, 25.049], [-0.0, 3.674, 21.721], [-1.591, 4.593, 27.693], [-1.591, 4.593, 29.656], [-0.0, 3.674, 30.338], [-0.0, 3.674, 27.011], [3.182, 1.837, 17.114], [3.182, 1.837, 19.077], [4.773, 0.919, 19.759], [4.773, 0.919, 16.432], [3.182, 1.837, 22.404], [3.182, 1.837, 24.366], [4.773, 0.919, 25.049], [4.773, 0.919, 21.721], [3.182, 1.837, 27.693], [3.182, 1.837, 29.656], [4.773, 0.919, 30.338], [4.773, 0.919, 27.011], [1.591, 4.593, 17.114], [1.591, 4.593, 19.077], [3.182, 3.674, 19.759], [3.182, 3.674, 16.432], [1.591, 4.593, 22.404], [1.591, 4.593, 24.366], [3.182, 3.674, 25.049], [3.182, 3.674, 21.721], [1.591, 4.593, 27.693], [1.591, 4.593, 29.656], [3.182, 3.674, 30.338], [3.182, 3.674, 27.011]]}, "superlattice_after_relaxing": {"cell_A": [[6.364, 0.0, 0.0], [-3.182, 5.511, 0.0], [0.0, 0.0, 31.65]], "symbols": ["Mg", "O", "Zn", "O", "Zn", "O", "Mg", "O", "Zn", "O", "Mg", "O", "Zn", "O", "Zn", "O", "Zn", "O", "Zn", "O", "Zn", "O", "Mg", "O", "Zn", "O", "Zn", "O", "Mg", "O", "Mg", "O", "Mg", "O", "Zn", "O", "Zn", "O", "Mg", "O", "Zn", "O", "Zn", "O", "Zn", "O", "Zn", "O", "Zn", "O", "Zn", "O", "Zn", "O", "Zn", "O", "Zn", "O", "Zn", "O", "Zn", "O", "Zn", "O", "Zn", "O", "Zn", "O", "Zn", "O", "Zn", "O", "Zn", "O", "Zn", "O", "Zn", "O", "Zn", "O", "Zn", "O", "Zn", "O", "Zn", "O", "Zn", "O", "Zn", "O", "Zn", "O", "Zn", "O", "Zn", "O"], "positions_A": [[-0.001, 1.827, 1.312], [-0.005, 1.853, 3.263], [1.573, 0.92, 3.957], [1.58, 0.922, 0.652], [-0.009, 1.851, 6.603], [0.0, 1.819, 8.567], [1.603, 0.916, 9.189], [1.586, 0.917, 5.924], [-1.587, 4.595, 1.319], [-1.585, 4.589, 3.286], [-0.013, 3.667, 3.951], [0.001, 3.656, 0.663], [-1.584, 4.578, 6.595], [-1.6, 4.593, 8.558], [0.012, 3.679, 9.205], [0.01, 3.678, 5.9], [3.181, 1.828, 1.318], [3.178, 1.835, 3.284], [4.783, 0.923, 3.959], [4.782, 0.919, 0.655], [3.186, 1.839, 6.596], [3.184, 1.835, 8.561], [4.763, 0.911, 9.195], [4.773, 0.905, 5.927], [1.585, 4.594, 1.334], [1.572, 4.586, 3.302], [3.182, 3.679, 3.956], [3.179, 3.674, 0.653], [1.582, 4.586, 6.579], [1.608, 4.598, 8.528], [3.179, 3.666, 9.193], [3.169, 3.679, 5.925], [0.002, 1.826, 11.832], [0.0, 1.859, 13.78], [1.578, 0.922, 14.463], [1.578, 0.924, 11.142], [-1.591, 4.6, 11.831], [-1.578, 4.59, 13.798], [-0.0, 3.675, 14.465], [0.003, 3.658, 11.177], [3.183, 1.827, 11.826], [3.182, 1.837, 13.791], [4.786, 0.923, 14.464], [4.788, 0.923, 11.147], [1.594, 4.6, 11.841], [1.579, 4.59, 13.804], [3.183, 3.683, 14.46], [3.181, 3.673, 11.145], [0.0, 1.846, 17.116], [0.0, 1.84, 19.082], [1.591, 0.921, 19.762], [1.59, 0.922, 16.431], [0.0, 1.838, 22.405], [0.0, 1.838, 24.369], [1.591, 0.919, 25.047], [1.591, 0.92, 21.727], [0.0, 1.838, 27.695], [-0.0, 1.838, 29.663], [1.595, 0.917, 30.339], [1.591, 0.919, 27.013], [-1.586, 4.593, 17.114], [-1.591, 4.595, 19.081], [0.0, 3.677, 19.762], [-0.0, 3.677, 16.418], [-1.591, 4.594, 22.405], [-1.591, 4.594, 24.37], [0.0, 3.675, 25.046], [0.0, 3.675, 21.727], [-1.59, 4.593, 27.692], [-1.59, 4.591, 29.658], [0.001, 3.678, 30.343], [0.0, 3.674, 27.012], [3.182, 1.84, 17.111], [3.182, 1.839, 19.078], [4.773, 0.92, 19.761], [4.775, 0.922, 16.432], [3.182, 1.838, 22.405], [3.182, 1.838, 24.37], [4.774, 0.919, 25.047], [4.773, 0.92, 21.727], [3.183, 1.838, 27.691], [3.183, 1.838, 29.656], [4.769, 0.916, 30.341], [4.774, 0.919, 27.012], [1.587, 4.593, 17.113], [1.591, 4.595, 19.079], [3.182, 3.676, 19.761], [3.183, 3.678, 16.43], [1.591, 4.594, 22.405], [1.591, 4.594, 24.37], [3.182, 3.675, 25.046], [3.182, 3.675, 21.726], [1.591, 4.593, 27.691], [1.59, 4.592, 29.657], [3.181, 3.675, 30.338], [3.183, 3.675, 27.012]]}, "run_times": ["r²SCAN+rVV10 relaxation of a strained layer in VASP, 2 runs (4 to 32 atoms): 108 to 1,514 s each on 16 vCPUs (AMD EPYC, Intel Xeon).", "r²SCAN and HSE06 levels of a strained layer in VASP, 2 runs (4 to 32 atoms): 408 to 2,783 s each on 16 vCPUs (AMD EPYC).", "r²SCAN levels of a strained layer, without and with spin–orbit coupling, in VASP, 2 runs (4 to 32 atoms): 99 to 1,022 s each on 16 vCPUs (AMD EPYC).", "r²SCAN relaxation of the superlattice in VASP, 2 runs (96 atoms): 1,569 to 1,904 s each on 60 vCPUs (AMD EPYC, Intel Xeon)."]}